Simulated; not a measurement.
{"formula": "KCeS2", "space_group": "R-3m", "property": "magnetic ordering temperature, exchange couplings and magnons", "method": {"name": "r²SCAN+rVV10 fit to collinear orders' energies, with a classical Monte Carlo", "program": "The DFT code and UppASD 6.0.2", "known_error": "Our tests had too few crystals with such spins to give its error."}, "notes": ["These values belong to the calculated collinear order, which may well not be the real one, and another order would have others.", "The couplings are from the energies of collinear orders, with the relaxed crystal held. 14 runs were made, in cells of up to 16 atoms. The k-meshes have 40 to 100 points.", "The Curie–Weiss temperature is much rougher than an ordering temperature, and can have the wrong sign where couplings compete.", "With the same couplings, quantum spins S would have mean-field and Curie–Weiss temperatures (S + 1)/S times as large as these classical ones.", "The remaining notes are on the crystal's structure and ground state.", "r²SCAN leaves the 4f electron of trivalent Ce at the Fermi level, which can make an insulator a metal. A partly filled 4f shell has several states in r²SCAN, and a calculation can end in one that is up to 0.1 eV per atom above the lowest.", "r²SCAN+rVV10 can choose the wrong magnetic order, or give one to a crystal that really has none."], "caution": "Some of these results are doubtful; see the notes after them.", "values": {"curie_temperature_K": null}, "structure": {"cell": {"a": 4.219, "c": 21.747}, "sites": [["K", "3a", 0, 0, 0], ["Ce", "3b", 0, 0, 0.5], ["S", "6c", 0, 0, 0.2368]], "relaxed_in": "r²SCAN+rVV10", "starting_structure": "a calculated one from the Materials Project"}, "measured": ["The measured magnetic order is antiferromagnetic, in a stripe pattern within each triangular layer, at 0.072 K, by neutron diffraction, on a powder (Kulbakov et al., arXiv:2107.04402, 2021).", "The measured Néel temperature is 0.38 K, from the specific heat, on a single crystal (Bastien et al., arXiv:2005.06300, 2020).", "A real order can be non-collinear, or repeat over a longer distance than any of the few arrangements that are calculated."], "ground_state": {"method": "r²SCAN+rVV10", "program": "dft", "energy_above_hull_meV_per_atom": 0, "magnetic_order": "ferromagnetic", "kind_of_order_is_decided_in_this_method": false}, "notes_on_the_results": {"notes": ["Because of the f moments of Ce, none of the figures below is given as a value.", "They are fitted to E = −Σ J e·e over pairs of unit vectors, so a positive J favours parallel spins. There are 4 couplings, out to 8.4 Å, which take in those of longer bonds. The fit misses the energies by 0.00 meV per spin, where those energies span 0.30 meV per spin. The spins are Ce 1.0 μB, by the orders' net moments. Spin–orbit coupling is left out, and the functional describes the f moments of Ce badly, so what follows may be far from the truth.", "The chief couplings in meV, each with the first atom's number of such neighbours: Ce–Ce +0.02 (6 at 4.22 Å), +0.05 (6 at 7.31 Å), 0.00 (6 at 7.65 Å), −0.01 (6 at 8.44 Å).", "All of one atom's couplings add up to: Ce +0.39 meV.", "In the model this order is stable against every small turn, so no spiral, canting or other order lies lower.", "In a classical Monte Carlo (UppASD) it orders at 1.1 K, against 1.5 K in mean field. The Curie–Weiss temperature is +1.5 K.", "Magnons, by UppASD's linear spin-wave theory without anisotropy: their band is 1.2 meV wide, and the stiffness D of ħω = Dq² is 3.5 meV Å², the geometric mean of three principal values that run from 0.88 to 7.0. That is an exchange stiffness A of 0.01 pJ/m.", "The remaining notes are on the crystal's structure and ground state.", "The magnetic order is undecided, since the lowest states are too close to rank with confidence.", "The gap depends on the order: in r²SCAN+rVV10 and on the same k-points, another state, with opposed spins and no net moment, has a gap that is 0.07 eV wider.", "Beside the open 4f shell of trivalent Ce, the gap in r²SCAN+rVV10 usually opens at the 4f levels, and one of this size was typically a third of HSE06's in our tests."]}, "run_times": {"this_property": ["r²SCAN+rVV10 single point, 6 runs (8 atoms, spin-polarised): from 35 s (100 k-points) to 55 s (80 k-points) on 4 vCPUs (AMD EPYC), summing to 4.8 min.", "r²SCAN+rVV10 single point, 8 runs (16 atoms, spin-polarised): from 33 s (48 k-points) to 46 s (40 k-points) on 16 vCPUs (AMD EPYC), summing to 5.3 min.", "UppASD, classical Heisenberg Monte Carlo temperature scan with the model's ground state and spin waves (1 spin and 12 couplings per cell, supercells of some thousands of spins): 16 s on 16 vCPUs (Intel Xeon).", "Together these used 1.8 vCPU-hours."]}}